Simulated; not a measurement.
{"material": "amorphous SiO₂/largely crystalline HfO₂ with an oxide layer of 75% Ge and 25% B", "family": "dipole layers between amorphous silica and largely crystalline hafnia", "design": {"dopant": "Ge", "codopant": "B", "share": 25}, "added_cations_1e14_per_cm2": {"B": 1.81, "Ge": 5.44}, "method": "Learned potentials made this structure. NEP89 quenched the two films, and PET-MAD relaxed them, and then, with every mass set to 25 u, melted the middle of the stack at 5000 K, held it at 3200 K for 4.5 ps, cooled it to 1400 K in 9 ps and then to 100 K, and relaxed it. r²SCAN at 500 eV (PAW, Γ point, dipole correction) then relaxed it for up to 12 steps, towards 0.12 eV/Å. Atoms tagged 0 stayed where the potentials put them, and those tagged 2 moved as one body. The undoped stacks' and crystalline oxides' values were calculated beforehand in the DFT code, with the same PAW files. A threshold shift is the vacuum step of a blank, which is the same stack with a layer of HfO₂, less this stack's.", "check_against_measurements": "This method missed its check: for six elements, differences between mean shifts were 0.32 V off, where 0.25 was allowed and predicting no change gives 0.44. That supports a large change's direction, and not its size. The other quantities are unchecked. No measured shift was compared for B. No measured shift was compared for Ge.", "limits": "There is no silicon channel, gate metal or fixed charge, and the layer was put at the interface by hand. The potentials have no explicit long-range electrostatics. PET-MAD's energies favour large dipoles more than r²SCAN's do, so it probably exaggerates differences between layers. The slab's free faces can set its gap. The melt's height is fixed by an assumed volume for each oxide, which the added thickness mostly repeats.", "note": "This is one small glass. Its step scatters from glass to glass by 0.6 to 1.2 V, depending on the layer, so only the mean of many is a prediction. A state's shares are as the DFT code divides it among the atoms, and another division would give other shares.", "zero_of_the_shifts": "The blank only adds HfO₂ to HfO₂, which should shift nothing, yet its vacuum step lies 0.26 ± 0.05 V from that of the stack with no layer, for an unknown cause. So the zero of these shifts is unsure by about that much, and those from the blank were mostly more negative than the measured ones. This layer's mean shift is negative from the blank and positive from the stack with no layer, so the calculation doesn't show which way it moves a threshold.", "threshold_shift_of_all_cells_V": {"mean": -0.161, "standard_error": 0.087, "cells": 124, "mean_from_the_stack_with_no_layer": 0.099}, "r2SCAN": {"vacuum_step_hafnia_less_silica_eV": -1.55, "slab_gap_eV": 4.109, "highest_filled_state_shares": {"O": 0.96, "Si": 0.0, "Hf": 0.03, "Ge": 0.01, "B": 0.0}, "lowest_empty_state_shares": {"O": 0.46, "Si": 0.01, "Hf": 0.4, "Ge": 0.12, "B": 0.0}, "threshold_shift_V": 0.261, "largest_force_left_eV_per_angstrom": 0.186, "dopants": {"B": {"effective_coordination_number": 2.98, "oxygen_bond_angstrom": 1.376, "share_of_its_oxygens_on_Si": 0.17, "share_of_its_oxygens_on_Hf": 0.67}, "Ge": {"effective_coordination_number": 4.11, "oxygen_bond_angstrom": 1.766, "share_of_its_oxygens_on_Si": 0.22, "share_of_its_oxygens_on_Hf": 0.7}}, "Si_O_Si_bridges": 45, "oxygens_on_one_Si": 6, "O_O_bonds": 0}, "structure_from_the_learned_potentials": {"cell_angstrom": [10.5, 10.5, 29.0], "elements": "O O O Si O Si Si Si Si O O O Si O O Si O O Si O Si O O Si O Si O Si O Si O O O O O Si O O Si O Si O O O O O O Si O O O O O O O Si O Si Si Si Si O Si O O O O O Si O O O O Hf O Hf Hf O O O O O O O O O Hf Hf O O O Hf O Hf O O O O Hf O Hf O O O Hf O Hf Hf O O O O Hf Hf Hf O Hf Hf O Hf O O O Hf Hf Hf O O O Hf O Hf O O O O O O O O Hf O O O Ge O B O O O B O O O Ge Ge O O Ge O O O O Ge Ge O O", "tags": "10100111100101111100001100001000111111010101001000010001111010110101010022122122122221112121112222212211211121221221111211112212122111212111122211111111111111111111111", "positions_angstrom": [[3.016, 5.507, 10.038], [8.64, 5.703, 7.655], [2.365, 9.836, 9.152], [5.654, 4.928, 6.846], [6.681, 10.021, 8.955], [6.164, 1.082, 9.305], [0.542, 3.73, 12.018], [4.144, 5.256, 11.164], [1.707, 4.874, 9.363], [6.353, 4.644, 8.292], [8.553, 8.902, 7.537], [0.428, 2.116, 12.175], [1.719, 0.686, 8.636], [0.355, 7.757, 11.972], [7.167, 4.178, 11.963], [1.753, 8.593, 11.973], [4.783, 1.15, 10.162], [1.276, 10.131, 11.819], [2.967, 1.622, 6.067], [2.766, 3.223, 5.756], [8.082, 9.222, 9.034], [2.188, 3.916, 8.125], [7.19, 7.853, 9.658], [1.557, 1.172, 11.518], [8.873, 7.211, 5.508], [7.969, 4.474, 8.502], [9.904, 9.843, 5.496], [2.728, 4.519, 6.71], [9.683, 4.519, 12.356], [0.227, 0.651, 6.037], [0.451, 7.987, 6.878], [4.494, 1.259, 5.574], [8.361, 2.176, 13.081], [9.173, 9.135, 10.292], [8.585, 4.599, 9.949], [3.114, 8.444, 9.33], [1.399, 1.528, 9.94], [8.813, 8.891, 12.998], [8.563, 2.838, 6.114], [3.049, 1.552, 12.043], [8.208, 5.837, 6.084], [7.224, 1.878, 10.389], [2.876, 1.287, 7.661], [5.713, 1.984, 12.494], [8.455, 3.114, 7.728], [5.592, 3.574, 5.98], [3.686, 5.771, 12.647], [9.53, 8.482, 6.324], [0.432, 0.506, 7.653], [6.58, 5.996, 6.037], [1.726, 0.815, 5.375], [2.559, 7.949, 10.75], [4.114, 5.325, 6.971], [0.811, 6.047, 8.664], [7.326, 1.817, 5.699], [9.29, 8.122, 11.651], [5.546, 8.462, 11.898], [4.452, 2.084, 11.465], [5.768, 7.723, 10.43], [1.43, 6.865, 7.412], [7.166, 2.523, 11.986], [1.761, 5.754, 6.261], [8.441, 5.079, 11.48], [0.882, 4.102, 10.485], [8.563, 4.352, 5.429], [5.424, 6.147, 10.709], [5.712, 1.647, 7.813], [4.703, 8.414, 9.415], [5.797, 2.002, 6.242], [8.485, 6.689, 11.609], [2.737, 7.598, 8.042], [9.898, 2.016, 5.733], [8.065, 3.074, 21.812], [9.539, 10.073, 23.196], [3.919, 8.799, 19.543], [9.54, 3.073, 23.196], [1.701, 8.323, 22.093], [1.545, 8.367, 19.877], [0.334, 4.821, 23.564], [2.814, 6.573, 21.809], [9.416, 1.52, 19.122], [5.535, 6.575, 21.615], [8.393, 1.324, 23.625], [3.142, 4.823, 23.623], [8.063, 6.576, 21.812], [4.284, 1.147, 19.126], [2.702, 4.871, 18.373], [10.351, 6.123, 15.893], [0.334, 8.324, 23.567], [9.704, 7.713, 14.916], [5.534, 10.073, 21.615], [5.121, 7.112, 16.523], [6.877, 3.234, 14.97], [10.415, 6.441, 19.351], [0.288, 3.072, 21.608], [5.582, 1.323, 23.572], [2.816, 3.073, 21.808], [8.394, 8.325, 23.625], [4.288, 3.072, 23.199], [1.351, 1.324, 19.983], [6.952, 1.324, 22.1], [3.141, 1.324, 23.622], [3.869, 6.551, 18.006], [1.633, 6.022, 14.985], [6.953, 4.824, 22.098], [9.408, 8.454, 19.673], [5.427, 6.349, 19.556], [0.182, 10.216, 19.381], [0.285, 10.072, 21.609], [9.481, 4.729, 19.413], [0.286, 6.574, 21.61], [8.395, 4.826, 23.624], [5.539, 10.082, 19.509], [6.95, 8.325, 22.102], [1.704, 4.822, 22.093], [7.325, 9.839, 18.37], [5.272, 3.432, 16.039], [2.806, 1.501, 17.685], [9.175, 7.022, 17.702], [4.285, 10.073, 23.199], [6.583, 7.175, 17.922], [3.73, 4.092, 14.96], [1.536, 1.016, 16.182], [5.458, 3.031, 19.429], [1.702, 1.324, 22.092], [9.539, 6.574, 23.196], [4.944, 7.355, 14.582], [5.583, 4.822, 23.569], [6.602, 2.694, 17.753], [4.286, 6.572, 23.199], [5.538, 3.072, 21.614], [7.905, 1.159, 17.634], [4.955, 10.07, 14.105], [5.69, 5.241, 16.544], [3.141, 8.323, 23.621], [1.014, 6.001, 17.669], [0.334, 1.324, 23.564], [6.661, 1.323, 19.977], [1.472, 4.922, 19.983], [4.941, 9.205, 16.941], [0.114, 3.098, 19.539], [2.813, 10.074, 21.809], [8.062, 10.074, 21.812], [5.582, 8.323, 23.574], [4.561, 8.525, 13.359], [1.67, 4.074, 13.069], [2.623, 9.023, 19.235], [4.302, 1.383, 16.222], [4.381, 3.655, 11.091], [6.628, 4.804, 19.914], [9.524, 8.851, 14.188], [10.098, 10.057, 14.54], [9.82, 10.21, 17.435], [6.93, 0.478, 16.018], [7.979, 8.144, 18.577], [5.288, 10.466, 15.77], [2.787, 8.504, 13.219], [3.999, 3.334, 17.801], [8.545, 3.024, 14.681], [2.115, 10.003, 18.383], [4.136, 4.753, 19.822], [1.506, 3.12, 18.039], [6.649, 8.185, 20.043], [10.443, 0.463, 15.963], [2.726, 5.089, 13.978], [9.221, 1.85, 15.959], [9.452, 4.468, 15.197]]}, "structure_after_r2SCAN": {"cell_angstrom": [10.5, 10.5, 29.0], "elements": "O O O Si O Si Si Si Si O O O Si O O Si O O Si O Si O O Si O Si O Si O Si O O O O O Si O O Si O Si O O O O O O Si O O O O O O O Si O Si Si Si Si O Si O O O O O Si O O O O Hf O Hf Hf O O O O O O O O O Hf Hf O O O Hf O Hf O O O O Hf O Hf O O O Hf O Hf Hf O O O O Hf Hf Hf O Hf Hf O Hf O O O Hf Hf Hf O O O Hf O Hf O O O O O O O O Hf O O O Ge O B O O O B O O O Ge Ge O O Ge O O O O Ge Ge O O", "tags": "10100111100101111100001100001000111111010101001000010001111010110101010022122122122221112121112222212211211121221221111211112212122111212111122211111111111111111111111", "positions_angstrom": [[3.005, 5.524, 10.0], [8.64, 5.703, 7.655], [2.374, 9.846, 9.157], [5.654, 4.928, 6.846], [6.681, 10.021, 8.955], [6.137, 1.068, 9.294], [0.531, 3.713, 12.007], [4.146, 5.234, 11.086], [1.696, 4.869, 9.352], [6.353, 4.644, 8.292], [8.553, 8.902, 7.537], [0.386, 2.104, 12.17], [1.719, 0.686, 8.636], [0.296, 7.772, 11.964], [7.124, 4.195, 11.914], [1.706, 8.581, 11.948], [4.75, 1.105, 10.145], [1.255, 10.123, 11.815], [2.967, 1.622, 6.067], [2.766, 3.223, 5.756], [8.082, 9.222, 9.034], [2.188, 3.916, 8.125], [7.203, 7.84, 9.616], [1.519, 1.163, 11.513], [8.873, 7.211, 5.508], [7.969, 4.474, 8.502], [9.904, 9.843, 5.496], [2.728, 4.519, 6.71], [9.668, 4.5, 12.329], [0.227, 0.651, 6.037], [0.451, 7.987, 6.878], [4.494, 1.259, 5.574], [8.245, 2.193, 13.062], [9.209, 9.126, 10.223], [8.608, 4.538, 9.937], [3.108, 8.449, 9.318], [1.369, 1.521, 9.936], [8.608, 8.901, 12.81], [8.563, 2.838, 6.114], [3.009, 1.56, 12.024], [8.208, 5.837, 6.084], [7.17, 1.888, 10.369], [2.876, 1.287, 7.661], [5.639, 2.02, 12.469], [8.455, 3.114, 7.728], [5.592, 3.574, 5.98], [3.695, 5.736, 12.572], [9.53, 8.482, 6.324], [0.432, 0.506, 7.653], [6.58, 5.996, 6.037], [1.726, 0.815, 5.375], [2.531, 7.95, 10.728], [4.114, 5.325, 6.971], [0.811, 6.047, 8.664], [7.326, 1.817, 5.699], [9.244, 8.104, 11.563], [5.551, 8.425, 11.798], [4.402, 2.072, 11.413], [5.767, 7.688, 10.345], [1.43, 6.865, 7.412], [7.09, 2.542, 11.942], [1.761, 5.754, 6.261], [8.43, 5.053, 11.446], [0.891, 4.092, 10.482], [8.563, 4.352, 5.429], [5.427, 6.113, 10.621], [5.712, 1.647, 7.813], [4.697, 8.405, 9.363], [5.797, 2.002, 6.242], [8.48, 6.655, 11.53], [2.737, 7.598, 8.042], [9.898, 2.016, 5.733], [7.975, 2.92, 21.4], [9.449, 9.919, 22.784], [3.776, 8.689, 19.22], [9.451, 2.919, 22.784], [1.612, 8.169, 21.681], [1.422, 8.17, 19.485], [0.245, 4.667, 23.152], [2.725, 6.419, 21.397], [9.332, 1.398, 18.866], [5.446, 6.421, 21.203], [8.304, 1.17, 23.213], [3.052, 4.669, 23.211], [7.973, 6.422, 21.401], [4.166, 0.986, 18.81], [2.618, 4.83, 17.94], [10.192, 6.207, 15.631], [0.244, 8.17, 23.155], [9.491, 7.854, 14.78], [5.445, 9.919, 21.204], [4.868, 7.122, 16.315], [6.736, 3.504, 14.866], [10.328, 6.346, 19.006], [0.198, 2.918, 21.196], [5.493, 1.169, 23.16], [2.727, 2.919, 21.396], [8.304, 8.171, 23.213], [4.199, 2.918, 22.787], [1.336, 1.221, 19.488], [6.862, 1.17, 21.688], [3.051, 1.17, 23.21], [3.493, 6.667, 17.672], [1.426, 6.242, 14.624], [6.864, 4.67, 21.687], [9.312, 8.369, 19.304], [5.438, 6.1, 19.055], [0.074, 10.072, 19.0], [0.196, 9.918, 21.198], [9.367, 4.639, 19.049], [0.196, 6.42, 21.198], [8.305, 4.672, 23.212], [5.37, 9.909, 19.084], [6.86, 8.171, 21.69], [1.614, 4.668, 21.681], [7.218, 9.736, 18.032], [5.115, 3.44, 15.941], [2.567, 1.401, 17.464], [9.05, 6.912, 17.382], [4.196, 9.919, 22.788], [6.504, 7.187, 17.404], [3.545, 4.502, 15.148], [1.397, 0.962, 15.867], [5.262, 2.888, 19.104], [1.613, 1.17, 21.681], [9.449, 6.42, 22.784], [4.956, 7.277, 14.385], [5.493, 4.669, 23.157], [6.421, 2.654, 17.464], [4.196, 6.418, 22.787], [5.448, 2.918, 21.203], [7.75, 1.108, 17.496], [4.902, 10.039, 13.886], [5.344, 5.128, 17.005], [3.051, 8.169, 23.209], [0.876, 5.932, 17.311], [0.244, 1.17, 23.152], [6.583, 1.184, 19.53], [1.381, 4.795, 19.573], [4.798, 9.214, 16.709], [0.002, 3.035, 19.135], [2.724, 9.92, 21.397], [7.973, 9.92, 21.4], [5.492, 8.169, 23.162], [4.528, 8.474, 13.206], [1.679, 4.026, 13.06], [2.49, 8.83, 18.837], [4.185, 1.408, 15.919], [4.352, 3.632, 10.997], [6.572, 4.594, 19.559], [9.311, 8.946, 14.002], [9.872, 10.18, 14.248], [9.679, 10.15, 17.119], [6.824, 0.521, 15.785], [7.877, 8.068, 18.2], [5.194, 10.503, 15.532], [2.754, 8.446, 13.179], [3.768, 3.121, 17.6], [8.386, 3.098, 14.608], [1.973, 9.802, 17.985], [4.027, 4.7, 19.438], [1.308, 3.07, 17.607], [6.588, 7.964, 19.618], [10.268, 0.507, 15.696], [2.613, 5.225, 13.873], [9.079, 1.917, 15.848], [9.343, 4.511, 15.042]]}, "run_times": ["melt and quench of 2 cells with the learned potential PET-MAD, 64 runs (167 atoms): 2,628 to 5,734 s each on 4 vCPUs (AMD EPYC, Intel Xeon).", "r²SCAN relaxation, 127 runs (167 atoms): 89 to 947 s each on 16 vCPUs (AMD EPYC, Intel Xeon).", "HSE06 single point, 4 runs (167 atoms): 550 to 1,149 s each on 16 vCPUs (AMD EPYC, Intel Xeon)."]}